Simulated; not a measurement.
{"formula": "KTlSiSeS2", "space_group": "C2/m", "property": "refractive index and optical absorption", "method": {"name": "r²SCAN+rVV10 by independent particles, moved to HSE06's gap, without excitons, local fields, phonons or spin–orbit coupling", "program": "dft", "known_error": "In our tests on 54 crystals with direct gaps over 1.2 eV, it missed the refractive index measured below the gap by 3% on average, while Abbe numbers were about a quarter too high, and absorption near the edge was often only half the measured."}, "notes": ["If p, d or f levels of Tl form a band edge, spin–orbit coupling mixes them, which can brighten a weak or forbidden transition, though not one that parity forbids, and can shrink the spread between polarisations.", "The onsets share the error of HSE06's gap. In our tests on 150 semiconductors to which it gave 1 to 4 eV, HSE06 missed the measured gap by 0.3 eV on average, and was up to about 1 eV too narrow in ionic ones.", "Coordinates of k are in the reciprocal axes of the conventional cell.", "The remaining notes are on the crystal's structure and ground state.", "The gap in r²SCAN+rVV10 is typically 20 to 30% too narrow, by our tests."], "caution": "Some of these results are doubtful; see the notes after them.", "values": {"refractive_index_at_long_wavelengths": 2.3, "electronic_permittivity": 5.3, "refractive_index_at_589_nm": 2.46, "refractive_index_at_589_nm_by_polarisation": {"at 21° from a": 2.37, "along b": 2.47, "at 55° from c": 2.52}, "birefringence_at_long_wavelengths": 0.117, "birefringence_at_589_nm": 0.154, "abbe_number": 10, "onset_of_direct_absorption_at_1_per_μm_eV": 3.06, "onset_above_band_gap_eV": 0.38, "onset_of_direct_absorption_at_10_per_μm_eV": 3.46, "direct_absorption_at_589_nm_per_μm": 0, "efficiency_of_an_ideal_solar_cell_0.5_μm_thick_by_direct_absorption_percent": 3.5}, "structure": {"cell": {"a": 12.746, "b": 6.669, "c": 9.316, "beta": 123.71}, "sites": [["K", "4i", 0.2135, 0, 0.8329], ["Tl", "4i", 0.4012, 0, 0.6057], ["Si", "4i", 0.1119, 0, 0.177], ["Se", "4i", 0.1022, 0, 0.4087], ["S", "4g", 0, 0.2431, 0], ["S", "4i", 0.2931, 0, 0.2275]], "relaxed_in": "r²SCAN+rVV10", "starting_structure": "a calculated one from the Open Quantum Materials Database"}, "ground_state": {"method": "r²SCAN+rVV10", "program": "dft", "energy_above_hull_meV_per_atom": 9, "magnetic_order": "none"}, "notes_on_the_results": {"notes": ["Every transition is moved up by 0.40 eV, which makes the least direct gap 2.99 eV, as in HSE06. The band gap in HSE06 is 2.68 eV, and without phonons nothing is absorbed between the two.", "The transition across r²SCAN+rVV10's least direct gap, at the zone-boundary point k = (0.5, 0.5, 0), is forbidden or nearly so: its Kane energy 2|p|²/m is under 0.01 eV. The first transition at that point whose mean Kane energy is 1 eV or more lies 0.47 eV higher.", "Some polarisation reaches 1 per μm at 3.03 eV, and at 3.31 eV all of them do, a spread of 0.28 eV. The first polarisation lies along b and the last at 21° from a, 90° apart.", "Up to 10 eV, the mean ε₂, smoothed by 0.1 eV, has peaks of 6.1 at 5.2 eV and 7.6 at 7.7 eV.", "Sunlight (AM1.5G) offers 4.2 mA/cm² above the band gap of 2.68 eV, of which a film 500 nm thick on a mirror, with no reflection at its front, absorbs 1.6 by direct transitions. With only the radiative loss of a perfect absorber with that gap, a film's efficiency would be 3.5%. With so indirect a gap a real film also absorbs with a phonon's help, as silicon does, and could be far more efficient.", "Spin–orbit coupling, which is left out, narrows the least direct gap by 0.18 eV, and may move the onsets by as much."]}, "run_times": {"this_property": ["HSE06 single point with band energies (12 atoms, 36 k-points, bands at 5 k-points): 22 s on 16 vCPUs (Intel Xeon).", "r²SCAN+rVV10 single point with independent-particle optics (12 atoms, 60 k-points, 113 bands, k·p interpolation between the k-points): 88 s on 4 vCPUs (Intel Xeon).", "r²SCAN+rVV10 single point with independent-particle optics (12 atoms, 60 k-points, 1 k-point for the optics, 26 empty bands): 54 s on 4 vCPUs (Intel Xeon).", "Together these used 15 vCPU-minutes."]}}